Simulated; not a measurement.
{"material": "amorphous Ge₃₉Te₃₉Se₂₂", "family": "selector and phase-change alloys", "design": {"base": "Ge", "second": "Te", "second_percent": 39, "third": "Se", "third_percent": 22, "fourth": null, "fourth_percent": 0}, "nominal_atomic_percent": {"Ge": 39.0, "Se": 22.0, "Te": 39.0}, "method": "One cell of this glass, which learned potentials quenched from the melt and DFT then relaxed. One cell's values scatter about the glass's. The melts were cooled under a load, which was chosen to bring six trial glasses near their measured densities. So fast a quench leaves more disorder than a real glass has, and the composition may really crystallise or unmix. VASP then calculated the cells in r²SCAN+rVV10 at one k-point, without spin. A cell counts as relaxed if no force is over 0.15 eV/Å. A learned potential proposes how the ions follow a strain or a field, and directions in which it slides are pinned. That can leave one cell's modulus a fifth too high. The moduli are Voigt's averages, an upper bound. Neighbours are counted within 0.4 Å of the sum of their covalent radii but not across four-membered rings, and their means are over the atoms. The mean bond length averages each kind of bond's median. The formation energy is from the elements' crystals and molecules, whose runs had their own cutoff and k-meshes, with no correction. The electrons' responses are plain r²SCAN's. The spectrum is of independent electrons on a finer mesh, with the empty bands raised by HSE06's shift. Tauc's line is fitted where α is 100,000 to 400,000 per cm. The index is at 1550 nm, from that spectrum alone. The index leaves out the defects' absorption, below the Tauc gap or under 0.25 eV in r²SCAN. A nearly gapless cell's index can be a fifth from the others'.", "check_against_measurements": {"summary": "Against measurements on chalcogenide films and glasses, this method's mean error, and its root-mean-square error in a change, were: density 3% low and 4% (32 cases, and 1 with no value); Young's modulus 14% low and 20% (32 cases); index 7% high and 11% (18 cases); dielectric constant κ 4% high and 24% (8 cases, and 2 with no value); Tauc gap 22% low and 29% (27 cases). Over amorphous materials of all sorts, they were 1% high and 2% for 50 bond lengths, and 1% high and 13% for 53 coordination numbers. Between like materials the Tauc gap did no better than predicting no change. There were too few cases to judge dielectric constant κ. No formation energy or thermal conductivity was compared.", "properties": {"density": {"bar": "met", "least_change_taken_as_resolved": "10%"}, "Young's modulus": {"bar": "missed, with an error in a change of 20%, against a bar of 13% and 44% for predicting no change", "least_change_taken_as_resolved": "22%"}, "refractive index": {"bar": "missed, with an error in a change of 11%, against a bar of 3.5% and 22% for predicting no change", "least_change_taken_as_resolved": "13%"}, "mean bond length": {"bar": "missed, with an error in a change of 2.7% among films, against a bar of 2% and 22% for predicting no change", "least_change_taken_as_resolved": "4%"}, "mean coordination number": {"bar": "missed, with an error in a change of 13% (15% among films), against a bar of 10% and 69% for predicting no change", "least_change_taken_as_resolved": "17%"}}, "failed": {"Tauc gap, between like materials": "an error in a change of 29%, against a bar of 9% and 24% for predicting no change"}}, "atoms_in_the_cell": {"Ge": 39, "Se": 22, "Te": 39}, "density_g_per_cm3": 5.157, "youngs_modulus_gpa": 26.955, "mean_coordination": 2.76, "mean_bond_length_angstrom": 2.558, "formation_energy_ev_per_atom": -0.036, "static_dielectric_constant": 18.888, "refractive_index": 3.96, "tauc_gap_ev": 0.607, "bulk_modulus_gpa": 19.677, "shear_modulus_gpa": 10.598, "electronic_dielectric_constant": 12.961, "hse06_gap_between_levels_at_gamma_ev": 0.724, "failures": [], "structure_from_the_learned_potential": {"cubic_cell_side_angstrom": 14.575, "positions_angstrom": {"Ge": [[6.281, 4.563, 0.072], [3.409, 0.349, 5.16], [5.758, 8.192, 4.798], [4.958, 7.684, 1.475], [11.668, 5.803, 2.68], [12.181, 12.032, 7.35], [6.485, 4.979, 3.553], [5.371, 10.993, 8.104], [0.572, 9.338, 11.052], [11.176, 3.798, 5.892], [1.842, 11.98, 2.888], [7.743, 12.887, 3.512], [13.422, 7.235, 5.651], [3.747, 7.505, 12.678], [7.117, 7.789, 10.709], [6.275, 12.643, 5.513], [6.757, 6.608, 7.326], [11.335, 11.319, 1.807], [14.215, 2.09, 11.999], [1.274, 3.289, 9.588], [13.903, 2.45, 1.692], [13.936, 4.828, 2.511], [9.278, 13.695, 9.175], [13.16, 5.469, 13.501], [11.068, 8.462, 14.195], [12.916, 9.943, 12.106], [9.051, 14.552, 1.242], [2.418, 10.521, 14.05], [9.639, 2.705, 9.953], [8.686, 4.667, 12.634], [6.963, 1.602, 12.759], [1.703, 12.063, 8.258], [13.771, 9.257, 7.207], [8.748, 8.968, 2.828], [3.5, 3.585, 7.133], [0.731, 11.957, 5.12], [9.726, 11.358, 10.039], [1.481, 14.218, 0.024], [4.122, 14.021, 12.015]], "Se": [[7.551, 11.337, 6.989], [0.228, 5.952, 0.663], [1.295, 3.804, 11.935], [7.873, 7.02, 12.781], [7.389, 3.189, 10.903], [3.56, 13.007, 14.321], [8.427, 6.794, 8.995], [7.911, 7.305, 5.344], [8.703, 0.494, 3.556], [11.201, 13.629, 0.843], [1.361, 7.854, 12.794], [7.232, 6.399, 1.507], [12.941, 11.752, 5.031], [10.942, 6.102, 0.362], [1.487, 10.104, 6.518], [9.441, 10.026, 0.497], [13.192, 9.504, 14.464], [13.911, 12.136, 9.004], [4.413, 6.446, 3.865], [4.206, 11.594, 5.884], [10.39, 0.602, 10.766], [0.146, 12.825, 1.401]], "Te": [[0.525, 14.228, 12.184], [10.742, 9.947, 8.109], [11.822, 5.878, 7.263], [6.073, 4.102, 6.976], [7.147, 12.774, 0.959], [12.515, 2.737, 13.979], [8.801, 2.242, 14.523], [13.53, 2.078, 9.451], [4.656, 6.925, 10.31], [1.898, 5.376, 8.135], [6.679, 14.31, 9.254], [5.824, 0.557, 6.326], [6.157, 9.944, 2.943], [3.222, 1.681, 8.913], [1.133, 14.265, 6.262], [3.86, 13.688, 2.929], [9.841, 4.24, 3.661], [4.977, 9.589, 13.611], [11.982, 8.164, 3.637], [9.699, 11.256, 4.07], [13.308, 2.33, 5.531], [0.697, 5.744, 4.518], [7.396, 10.434, 10.885], [11.094, 8.13, 11.629], [2.509, 10.924, 10.645], [3.755, 5.568, 14.41], [9.205, 2.731, 7.316], [14.318, 7.662, 9.28], [12.538, 0.89, 3.306], [11.39, 12.08, 11.925], [5.291, 3.061, 2.044], [4.743, 8.338, 7.24], [10.626, 14.111, 6.994], [2.265, 9.586, 2.12], [2.817, 2.848, 4.722], [10.915, 4.681, 10.967], [1.825, 2.028, 1.038], [7.033, 13.637, 12.139], [4.436, 1.97, 13.044]]}}, "structure_relaxed_by_dft": {"cubic_cell_side_angstrom": 14.54, "positions_angstrom": {"Ge": [[6.282, 4.55, 14.441], [3.447, 0.145, 5.493], [5.642, 8.194, 4.768], [5.048, 7.532, 1.476], [11.644, 5.815, 2.652], [12.159, 11.984, 7.307], [6.285, 4.76, 3.595], [5.501, 11.073, 8.311], [0.566, 9.341, 10.969], [11.135, 3.815, 5.812], [1.862, 11.923, 2.927], [7.717, 12.824, 3.527], [13.466, 7.181, 5.583], [3.722, 7.514, 12.65], [7.11, 7.749, 10.744], [6.301, 12.597, 5.538], [6.712, 6.689, 7.322], [11.316, 11.325, 1.839], [14.176, 2.073, 11.958], [1.191, 3.378, 9.512], [13.778, 2.38, 1.642], [13.859, 4.748, 2.454], [9.216, 13.639, 9.088], [13.089, 5.425, 13.39], [11.083, 8.495, 14.185], [12.915, 10.025, 12.058], [8.966, 0.01, 1.255], [2.399, 10.563, 14.075], [9.583, 2.738, 9.832], [8.899, 4.67, 12.59], [6.957, 1.613, 12.697], [1.728, 11.996, 8.117], [13.742, 9.163, 7.185], [8.722, 8.952, 2.928], [3.478, 3.664, 7.115], [0.665, 11.856, 5.103], [9.676, 11.31, 9.991], [1.494, 14.142, 0.004], [4.206, 13.889, 11.996]], "Se": [[7.572, 11.177, 6.937], [0.211, 5.84, 0.587], [1.199, 3.89, 11.86], [8.007, 6.986, 12.776], [7.422, 3.293, 10.926], [3.605, 12.979, 14.368], [8.437, 6.992, 8.931], [7.789, 7.214, 5.257], [8.649, 0.493, 3.579], [11.133, 13.634, 0.832], [1.341, 7.882, 12.736], [7.26, 6.145, 1.633], [12.849, 11.591, 4.98], [10.909, 6.115, 0.341], [1.506, 9.976, 6.464], [9.422, 9.989, 0.586], [13.174, 9.61, 14.444], [13.922, 12.003, 8.941], [4.298, 6.446, 3.771], [4.117, 11.934, 6.276], [10.203, 0.643, 10.732], [0.185, 12.682, 1.358]], "Te": [[0.571, 14.178, 12.099], [10.776, 9.877, 8.08], [11.771, 5.908, 7.162], [5.965, 4.228, 7.673], [7.13, 12.716, 1.0], [12.407, 2.68, 13.868], [8.686, 2.311, 0.041], [13.451, 2.05, 9.418], [4.705, 6.739, 10.358], [1.83, 5.476, 8.055], [6.619, 14.373, 9.027], [6.249, 0.636, 6.294], [6.122, 9.947, 2.902], [3.178, 1.781, 8.903], [0.942, 14.189, 6.229], [3.794, 13.704, 3.061], [9.785, 4.249, 3.592], [4.945, 9.651, 13.558], [12.023, 8.181, 3.594], [9.699, 11.226, 4.141], [13.269, 2.359, 5.425], [0.714, 5.635, 4.45], [7.375, 10.402, 11.013], [11.114, 8.158, 11.623], [2.62, 10.796, 10.444], [3.732, 5.539, 14.402], [9.157, 2.757, 7.209], [14.197, 7.567, 9.316], [12.415, 0.824, 3.257], [11.426, 12.155, 11.774], [5.093, 3.096, 1.829], [4.676, 8.371, 7.268], [10.694, 14.143, 6.988], [2.287, 9.527, 2.146], [3.118, 2.705, 4.742], [10.969, 4.665, 10.777], [1.748, 1.975, 1.038], [7.039, 13.628, 12.117], [4.414, 1.939, 12.829]]}}, "run_times": ["melt and quench on a learned NEP in LAMMPS, and an anneal on PET-MAD-S 1.6, 6 runs (100 atoms): 1,203 to 1,620 s each on 4 vCPUs (AMD EPYC).", "r²SCAN+rVV10 relaxation in VASP, 6 runs (100 atoms): 661 to 1,460 s each on 16 vCPUs (AMD EPYC, Intel Xeon).", "r²SCAN response to a field in VASP, 3 runs (100 atoms): 2,056 to 4,207 s each on 16 vCPUs (AMD EPYC, Intel Xeon).", "r²SCAN+rVV10 force constants in VASP, 3 runs (100 atoms): 515 to 984 s each on 16 vCPUs (AMD EPYC).", "r²SCAN+rVV10 elastic constants in VASP, 6 runs (100 atoms): 791 to 1,247 s each on 16 vCPUs (AMD EPYC, Intel Xeon).", "HSE06 levels in VASP, 4 runs (100 atoms): 132 to 289 s each on 16 vCPUs (AMD EPYC).", "r²SCAN optical spectrum in VASP, 4 runs (100 atoms): 462 to 930 s each on 16 vCPUs (AMD EPYC, Intel Xeon).", "r²SCAN response to a field in VASP, with no result: 65 s on 16 vCPUs (Intel Xeon)."]}